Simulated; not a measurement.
{"formula": "KSb2(PO4)(SO4)2", "space_group": "P-1", "property": "band gap under pressure", "method": {"name": "r²SCAN, from cells of slightly less and more volume with the shape and atoms relaxed, at 0 K", "program": "dft", "known_error": "In our tests of r²SCAN on nine mostly stiff crystals without moments, the gap's dE/d ln V was on average 1.0 eV from the measured one and its dE/dP 7 meV per GPa, though a soft crystal's error per GPa can be many times that."}, "notes": ["The slopes leave out spin–orbit coupling, which can change them.", "The remaining notes are on the crystal's structure and ground state.", "The gap in r²SCAN is typically 20 to 30% too narrow, by our tests."], "caution": "Some of these results are doubtful; see the notes after them.", "values": {"gap_slope_with_pressure_meV_per_GPa": 20.6, "gap_slope_with_log_volume_eV": -0.57, "least_direct_gap_slope_with_log_volume_eV": -0.67, "hydrostatic_bulk_modulus_GPa": 27.8}, "structure": {"cell": {"a": 5.175, "b": 7.951, "c": 12.629, "alpha": 82.52, "beta": 87.62, "gamma": 86.72}, "sites": [["K", "2i", 0.2266, 0.3402, 0.1492], ["Sb", "2i", 0.2799, 0.2332, 0.4622], ["Sb", "2i", 0.3121, 0.1968, 0.8324], ["P", "2i", 0.2336, 0.5347, 0.6429], ["S", "2i", 0.2027, 0.8882, 0.3399], ["S", "2i", 0.2395, 0.7791, 0.0188], ["O", "2i", -0.0018, 0.6904, 0.0577], ["O", "2i", 0.0137, 0.3478, 0.36], ["O", "2i", 0.0715, 0.1074, 0.6877], ["O", "2i", 0.2102, 0.4263, 0.7529], ["O", "2i", 0.2224, 0.8321, 0.4557], ["O", "2i", 0.243, 0.9445, 0.0569], ["O", "2i", 0.2493, 0.4357, 0.5476], ["O", "2i", 0.2708, 0.7799, 0.9042], ["O", "2i", 0.3135, 0.0559, 0.3112], ["O", "2i", 0.3543, 0.7611, 0.2803], ["O", "2i", 0.4643, 0.667, 0.072], ["O", "2i", 0.475, 0.6385, 0.6444]], "relaxed_in": "r²SCAN", "starting_structure": "a calculated one from the Materials Project"}, "ground_state": {"method": "r²SCAN", "program": "dft", "energy_above_hull_meV_per_atom": 0, "band_gap_eV": 4.77, "band_gap_with_spin_orbit_eV": 4.7, "magnetic_order": "none"}, "notes_on_the_results": {"notes": ["With 2% less and more volume (steps of 0.02 in ln V), and the shape and atoms relaxed, the pressure changes by +0.59 and −0.52 GPa, which is a bulk modulus of 27.8 GPa. Each 1% of volume changes a by 0.10%, b by 0.51% and c by 0.41%, and the angles too.", "The r²SCAN gap changes by +11 meV when squeezed and by −11 meV when stretched, so dE/d ln V is −0.57 eV and dE/dP is 20.6 meV per GPa.", "The least direct gap changes by +13 meV when squeezed and by −14 meV when stretched, so its dE/d ln V is −0.67 eV and its dE/dP is 24.2 meV per GPa.", "A slope of under 1 eV in the volume is within the method's error, so even its sign is unsure."]}, "run_times": {"this_property": ["r²SCAN relaxation in a fixed cell, 11 runs (36 atoms, 84 k-points): from 60 s (5 steps) to 2.4 min (10 steps) on 16 vCPUs (AMD EPYC), summing to 17 min.", "r²SCAN single point with band energies, 3 runs (36 atoms, 24 k-points): from 22 s (bands at 36 k-points) to 24 s (bands at 56 k-points) on 16 vCPUs (AMD EPYC), summing to 69 s.", "Together these used 4.7 vCPU-hours."]}}